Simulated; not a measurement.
{"property": "XPS core-level shifts at a defect", "host": "wurtzite AlN", "formula": "AlN", "space_group": "P6_3mc", "defect": "B on a site of Al next to a vacancy of N", "symbol": "B_Al–v_N(+3)", "charge": 3, "series": ["Core-level shifts of B in wurtzite AlN", "Core-level shifts of the host's atoms around a guest on a site of Al next to a vacancy of N in wurtzite AlN"], "method": "Every value is calculated by DFT, and not measured, in the plane-wave PAW program VASP 6.6.1. The cell has 160 sites, on a lattice from r²SCAN in our DFT code, with one mean-value k-point, a cutoff of 410 eV and the PAW files Al_GW, B_GW and N. The start is the lowest state of this charge in an earlier search of many sites, shapes and spins, in r²SCAN and HSE06. Its relaxation is in the meta-GGA r²SCAN, as a closed shell. That state's bonds, charges and core levels are used to choose at most three atoms, within 5.5 Å of the defect. On that structure, r²SCAN, the screened hybrid HSE06 and the GGA PBEsol give each one's binding energy as the difference of two total energies (ΔSCF), without and with a whole core hole. Its electron leaves the cell, the valence electrons relax, and the atoms and the other core electrons are held. The hole has no spin, and there is no spin–orbit coupling. Such an energy holds a constant of the PAW file, so only its shift is given, from a reference in the same supercell. Our own code aligns each cell with the perfect one by its far atoms' core levels, and takes out the potential of a charged defect's images, as Kumagai and Oba's point charges (Phys. Rev. B 89, 195205) in the crystal's calculated static permittivity. Bader charges are from critic2, with the smooth valence density summed in the whole density's basins, so they can differ from all-electron ones. The warm-ups start from neutral atoms' density, which in a charged cell draws a harmless warning from VASP's mixer (BRMIX).", "definitions": "A positive shift is to a higher binding energy. It's that between two peaks of one sample, with one Fermi level, in the limit of few defects. A defect that moves the Fermi level also moves all the peaks together, which isn't counted. A charged defect's own potential is counted, with no screening by free carriers or by a nearby defect of the other sign. The initial-state part is from the Kohn–Sham core level in the ground state, and the screening part is the rest, which is negative where the electrons screen the hole better than at the reference. The final state is the one that an SCF with a closed shell reached, and there are no satellites, widths or intensities. Few atoms lie beside a dilute defect, so a shift doesn't show that its peak could be seen. A small v is a vacancy.", "lab_check": "This method missed its lab check, whose mark was a mean miss of 25%. On 36 shifts of a host's atom with one or two known bonds changed, r²SCAN's mean miss was 0.63 eV, or 56% of the measured shifts' mean size (59% in HSE06 and 52% in PBEsol). Of the 34 that were measured at 0.3 eV or more, it gave 33 the right sign and 1 almost no shift, but it gave the smaller shift of Si–H in silicon the wrong sign. All are lines of O, C, Si, Ge or As, so no metal's line was checked, and none was measured at a lone defect in a bulk crystal. They are of the same bond at a surface, at an interface or in a film, where its strain, screening and charge differ. Our shift was too large in 13 of the 14 where our defect was charged (mostly O–H), and too small in 15 of the 22 where it was neutral. On 6 shifts between two forms of a guest, mostly in heavily doped or implanted samples, r²SCAN's mean miss was 2.55 eV (89%), with every sign right. Most of that miss is from two shifts in SiO₂ between forms of opposite charge, which it made about 2.5 times too large.", "known_error": "In our tests in r²SCAN, a cell about twice as large moved 35 shifts at 16 charged defects by a mean 0.02 eV (1.5% of their mean size) and at most 0.08, and 12 shifts at 6 neutral ones by a mean 0.04 eV (6%) and at most 0.15, at a deep defect in silicon. A cutoff of 600 eV with harder PAW files for the light elements moved 20 shifts by a mean 0.01 eV (0.7%). Like atoms' core levels in the perfect cells differ by up to 0.04 eV, and mostly by under 0.01, so a shift of under 0.1 eV means little. Searching 61 defects again, with three times the random moves, found a lower state at 7 of their 183 stable charges (4%).", "notes": ["In our test on one pair of gas molecules, the frozen core of this PAW file for B made the B 1s shift 7% larger than all-electron ΔSCF's in PySCF.", "In our tests on a few gas molecules, the frozen core of this PAW file for Al put two Al 2p shifts a mean 0.15 eV (12%) off all-electron ΔSCF's in PySCF."], "lines": [{"line": "B 1s", "atom": "B1", "which": "the defect's own B", "neighbours_in_r²SCAN": "3 N at 1.52 to 1.53 Å", "Bader_charge_in_r²SCAN_e": 2.16, "against": "the line of B_Al(0) in the same crystal", "shift_eV": {"r²SCAN": 1.39, "HSE06": 1.42, "PBEsol": 1.27}, "agreement_between_methods": "The three methods agree on the sign. They span 0.15 eV, or 11% of their mean size.", "parts_in_r²SCAN_eV": {"initial_state": 1.17, "screening": 0.22}, "alignment_and_images_included_in_r²SCAN_eV": 1.14, "reference_sites_in_r²SCAN": [{"neighbours": "4 N at 1.66 to 1.68 Å", "Bader_charge_e": 2.13}]}, {"line": "N 1s", "atom": "N3", "which": "the N whose bonds the defect changes most, or one of several such, which is on or near a site of its own, 1.5 Å from the nearest part of the defect", "neighbours_in_r²SCAN": "1 B at 1.53 Å and 3 Al at 1.97 to 1.98 Å", "Bader_charge_in_r²SCAN_e": -2.34, "against": "the line of N in the perfect crystal", "shift_eV": {"r²SCAN": 2.1, "HSE06": 2.12, "PBEsol": 2.04}, "agreement_between_methods": "The three methods agree on the sign. They span 0.08 eV, or 4% of their mean size.", "parts_in_r²SCAN_eV": {"initial_state": 2.19, "screening": -0.09}, "alignment_and_images_included_in_r²SCAN_eV": 1.06, "reference_sites_in_r²SCAN": [{"neighbours": "4 Al at 1.89 to 1.90 Å", "Bader_charge_e": -2.4}]}, {"line": "Al 2p", "atom": "Al7", "which": "the Al whose bonds the defect changes most, or one of several such, which is on or near a site of its own, 2.6 Å from the nearest part of the defect", "neighbours_in_r²SCAN": "4 N at 1.82 to 2.21 Å and 2 Al at 2.64 Å", "Bader_charge_in_r²SCAN_e": 2.37, "against": "the line of Al in the perfect crystal", "shift_eV": {"r²SCAN": 1.67, "HSE06": 1.71, "PBEsol": 1.64}, "agreement_between_methods": "The three methods agree on the sign. They span 0.07 eV, or 4% of their mean size.", "parts_in_r²SCAN_eV": {"initial_state": 1.65, "screening": 0.02}, "alignment_and_images_included_in_r²SCAN_eV": 1.03, "reference_sites_in_r²SCAN": [{"neighbours": "4 N at 1.89 to 1.90 Å", "Bader_charge_e": 2.4}]}], "structure_in_r²SCAN": {"shape": "One B lies 0.52 Å from a 4-fold site of Al, with 3 N at 1.52 to 1.53 Å. A 4-fold site of N is empty, 2.41 Å from the B. Of the host's other atoms, these have drawn together: Al–N from 3.08 to 2.21 Å.", "largest_force_eV_per_Å": 0.02, "triplet_above_the_closed_shell_at_this_structure_and_k_point_eV": 2.9, "nearest_and_most_shifted_atoms": {"columns": "atom, x, y and z (Å from the defect's middle), Bader charge (e), and initial-state shift (eV; Al 2p, B 1s and N 1s) from its own site in the perfect crystal, or for one of the defect's own atoms from its reference", "rows": ["B1 -0.988 0.574 0.387 +2.16 +1.17", "N2 -0.618 1.887 -0.291 -2.34 +2.17", "N3 -1.937 -0.409 -0.292 -2.34 +2.19", "N4 -0.622 0.360 1.855 -2.34 +2.14", "Al5 1.001 -2.760 0.318 +2.33 +2.04", "Al6 2.894 0.516 0.315 +2.33 +2.05", "Al7 1.003 -0.577 -3.005 +2.37 +1.65", "Al8 -3.679 0.363 0.217 +2.40 +1.27", "Al9 -2.166 3.017 0.217 +2.40 +1.27", "Al10 -2.146 -0.568 2.672 +2.40 +1.23", "Al11 -0.580 2.147 2.673 +2.40 +1.21", "Al12 0.946 -0.547 2.618 +2.40 +1.75", "N13 2.529 0.324 2.081 -2.39 +1.73", "N14 0.986 -2.355 2.086 -2.39 +1.73", "Al15 -0.577 2.067 -2.258 +2.40 +1.31", "Al16 -2.075 -0.535 -2.261 +2.40 +1.32", "N17 0.999 -0.572 -5.216 -2.43 +1.80"]}, "references": {"B_Al(0)": "One B lies on a 4-fold site of Al, with 4 N at 1.66 to 1.68 Å."}, "primitive_cell_Å": ["3.1071 0.0000 0.0000", "-1.5536 2.6908 0.0000", "0.0000 0.0000 4.9789"], "supercell_matrix": [[-4, 0, 0], [1, -2, 2], [2, 5, 0]], "nearest_image_Å": 12.4}, "run_times": ["r²SCAN relaxation in VASP, with core levels and a triplet's single point, 2 runs (159 to 160 atoms): 488 to 589 s each on 16 vCPUs (AMD EPYC).", "r²SCAN relaxation of the perfect cell in VASP, with core levels (160 atoms): 205 s on 16 vCPUs (AMD EPYC).", "r²SCAN single point in VASP, and its Bader charges in critic2, 3 runs (159 to 160 atoms): 148 to 316 s each on 16 vCPUs (AMD EPYC, Intel Xeon).", "r²SCAN single points without a core hole and with each, in VASP, from a semilocal warm-up, 4 runs (159 to 160 atoms): 252 to 414 s each on 16 vCPUs (AMD EPYC, Intel Xeon).", "HSE06 single point without a core hole, in VASP, from a semilocal warm-up, 3 runs (159 to 160 atoms): 448 to 627 s each on 16 vCPUs (AMD EPYC, Intel Xeon).", "HSE06 single point with a core hole, in VASP, from a semilocal warm-up, 6 runs (159 to 160 atoms): 383 to 654 s each on 16 vCPUs (AMD EPYC, Intel Xeon).", "PBEsol single points without a core hole and with each, in VASP, from a semilocal warm-up, 4 runs (159 to 160 atoms): 89 to 357 s each on 16 vCPUs (AMD EPYC, Intel Xeon).", "PBEsol single point without a core hole, in VASP, from a semilocal warm-up (160 atoms): 59 s on 16 vCPUs (Intel Xeon)."]}